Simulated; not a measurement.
{"formula": "V4ZnAsN2", "space_group": "P-6m2", "property": "relaxed structure and formation energy", "method": {"name": "r²SCAN", "program": "dft", "known_error": "On magnetic metals in our tests, it missed measured formation enthalpies by 0.08 eV per atom and volumes by 2% on average. Its competing phases and elements may have used any of our builds. Put on one zero, their energies agreed within 0.13 meV per atom in nine of ten, but about one magnetic run in fifty ended in another state."}, "notes": ["A learned potential took the relaxation's first steps, and DFT finished it. No distortion of lower symmetry was looked for, except any that an order of spins or orbitals brings, so the crystal may be unstable against one.", "The hull is built from a list of measured and predicted phases of these elements, in the same method. Most of those were relaxed by a learned potential and then loosely by DFT, which in a few left the potential's cell as it was.", "In our tests the cohesive energies of 22 transition metals missed by 0.4 eV per atom on average, and a compound carries its elements' errors in proportion.", "The states at the Fermi level are averaged over about 0.1 eV.", "A label such as V1 counts that element's sites, in the structure's order.", "The formation energy is relative to bcc V, hcp Zn, black As (not its usual form) and N₂ molecules.", "Our list of phases has no other structure of this formula, so none was compared.", "r²SCAN can give a metal moments that are too large, or that the real one lacks, and can choose the wrong order."], "caution": "Some of these results are doubtful; see the notes after them.", "structure": {"cell": {"a": 2.973, "c": 12.23}, "sites": [["V", "2g", 0, 0, 0.3471], ["V", "2h", "1/3", "2/3", 0.1737], ["Zn", "1a", 0, 0, 0], ["As", "1d", "1/3", "2/3", 0.5], ["N", "2i", "2/3", "1/3", 0.258]], "relaxed_in": "r²SCAN", "before_relaxation": {"source": "a calculated one from the Open Quantum Materials Database", "space_group": "P-6m2", "cell": {"a": 2.967, "c": 12.233}, "sites": [["V", "2g", 0, 0, 0.3456], ["V", "2h", "1/3", "2/3", 0.1739], ["Zn", "1a", 0, 0, 0], ["As", "1d", "1/3", "2/3", 0.5], ["N", "2i", "2/3", "1/3", 0.2561]]}}, "values": {"formation_energy_eV_per_atom": -0.774, "energy_above_hull_meV_per_atom": 141, "cohesive_energy_eV_per_atom": 4.85, "band_gap_eV": 0.0, "states_at_fermi_level_per_eV_per_atom": 0.55, "unenhanced_sommerfeld_coefficient_mJ_per_K2_per_mol_of_atoms": 1.29, "density_g_per_cm3": 6.6, "volume_Å3_per_atom": 11.7, "magnetic_order": "antiferromagnetic", "kind_of_order_is_decided_in_this_method": true, "net_moment_μB_per_formula_unit": 0.0, "dimensions_of_bonding": 3, "is_polar": false, "nearest_neighbours_Å": {"V–N": 2.0, "V–As": 2.54, "V–Zn": 2.73}, "neighbours": {"V1": "3 N at 2.03 Å, 3 As at 2.54 Å and 9 V (3 at 2.73 and 6 at 2.97 Å) [VN₃As₃ octahedron, angles 72 to 96°]", "V2": "3 N at 2.00 Å, 9 V (3 at 2.73 and 6 at 2.97 Å) and 3 Zn at 2.73 Å", "Zn": "6 V at 2.73 Å and 6 Zn at 2.97 Å [anticuboctahedron]", "As": "6 V at 2.54 Å and 6 As at 2.97 Å", "N": "6 V (3 at 2.00 and 3 at 2.03 Å)"}, "lowest_mixture_of_other_formulas": [{"formula": "VN", "space_group": "P-6m2", "share_of_atoms": 0.375, "formation_energy_eV_per_atom": -1.355, "structure_is_from": "the Materials Project"}, {"formula": "V3Zn2N", "space_group": "P4_132", "share_of_atoms": 0.375, "formation_energy_eV_per_atom": -0.646, "structure_is_from": "the Materials Project"}, {"formula": "VAs", "space_group": "Cmcm", "share_of_atoms": 0.25, "formation_energy_eV_per_atom": -0.658, "structure_is_from": "the Materials Project"}], "energy_above_that_mixture_meV_per_atom": 141}, "notes_on_the_results": {"notes": ["Through its 3 As and 3 N, V1 shares a face with 1 V, edges with 9 V, and corners with 9 V (V–N/As–V 140 to 179°). Through its 3 N, V2 shares edges with 3 V, and corners with 9 V (V–N–V 96 to 179°). That count leaves out Zn.", "In its magnetic order, a distortion strains the crystal by up to 0.4%, which is averaged out in the structure that is given."]}, "run_times": {"relaxation_and_ground_state": ["The learned potential PET-OMat, first guess at the structure, which DFT may not use (8 atoms): 8 s on 4 vCPUs (Intel Xeon).", "r²SCAN single point, 15 runs: from 6 s (8 atoms, 432 k-points, light settings) to 29 s (16 atoms, 288 k-points, spin-polarised, light settings) on 4 vCPUs, summing to 4.7 min.", "r²SCAN single point, 11 runs (spin-polarised): from 6 s (16 atoms, 216 k-points, light settings) to 43 s (16 atoms, 648 k-points) on 16 vCPUs, summing to 3.5 min.", "r²SCAN relaxation, 5 runs (spin-polarised): from 10 s (8 atoms, 441 k-points, 6 steps) to 39 s (16 atoms, 240 k-points, 6 steps) on 16 vCPUs, summing to 2.1 min.", "r²SCAN single point with band energies (16 atoms, 648 k-points, bands at 240 k-points, spin-polarised): 42 s on 16 vCPUs (AMD EPYC).", "Together these used 2.0 vCPU-hours."]}}